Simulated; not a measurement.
{"formula": "RbSrVSe4", "space_group": "P2_1/m", "property": "spin–orbit splittings at the band edges", "method": {"name": "r²SCAN with spin–orbit coupling", "program": "dft", "known_error": "In our tests on 11 semiconductors with no atom heavier than tellurium, r²SCAN's split-off energies were typically 5% under the measured ones (in Carrier and Wei, arXiv:cond-mat/0403409), while its gaps are usually too narrow, and its spin splittings have had only one test against measurement (Sakano et al., arXiv:1205.3005)."}, "notes": ["The bands, and so the gap, were made self-consistent with spin–orbit coupling, with no atom moved.", "The crystal has an inversion, which with time reversal keeps every level twofold, so no band's spins are split.", "Coordinates of k are in the reciprocal axes of the conventional cell.", "The remaining notes are on the crystal's structure and ground state.", "The gap in r²SCAN+rVV10 is typically 20 to 30% too narrow, by our tests."], "structure": {"cell": {"a": 6.818, "b": 6.969, "c": 9.398, "beta": 108.89}, "sites": [["Rb", "2e", 0.2076, 0.25, 0.4238], ["Sr", "2e", 0.2735, 0.25, 0.9589], ["V", "2e", 0.6933, 0.25, 0.8067], ["Se", "2e", 0.8766, 0.25, 0.056], ["Se", "2e", 0.8991, 0.25, 0.6599], ["Se", "4f", 0.477, 0.5071, 0.7558]], "relaxed_in": "r²SCAN+rVV10", "starting_structure": "a calculated one from the Alexandria database"}, "values": {"r²SCAN_gap_without_the_coupling_eV": 1.24, "r²SCAN_gap_with_the_coupling_eV": 1.22, "valence_top_at": "near k = (0.4, 0, −0.62)", "conduction_bottom_at": "Γ", "valence_spin_splitting_meV": 0, "valence_spin_splitting_coefficient_α_eV_Å": 0, "conduction_spin_splitting_meV": 0, "conduction_spin_splitting_coefficient_α_eV_Å": 0}, "ground_state": {"method": "r²SCAN+rVV10", "program": "dft", "energy_above_hull_meV_per_atom": 0, "magnetic_order": "none"}, "notes_on_the_results": {"notes": ["Without the coupling, neither edge is a threefold level that lies clear of the other bands, so no split-off energy is given."]}, "run_times": {"this_property": ["r²SCAN single point (14 atoms, 24 k-points): 16 s on 4 vCPUs (Intel Xeon).", "r²SCAN single point (14 atoms, 96 k-points): 15 s on 16 vCPUs (Intel Xeon).", "r²SCAN single point with band energies (14 atoms, 24 k-points, bands at 85 k-points): 29 s on 16 vCPUs (Intel Xeon).", "r²SCAN single point with band energies, 2 runs (14 atoms, 24 k-points): 25 s (bands at 27 k-points) and 29 s (bands at 20 k-points) on 4 vCPUs (Intel Xeon).", "r²SCAN+SOC single point with band energies (14 atoms, 24 k-points, with a search for the band edges over many further k-points): 59 s on 16 vCPUs (Intel Xeon).", "Together these used 32 vCPU-minutes."]}}